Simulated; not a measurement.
{"formula": "CsPd(SO4)2", "space_group": "C2/m", "property": "magnetic ground state among collinear orders", "method": {"name": "r²SCAN", "program": "dft", "known_error": "On insulators without a U in our tests, it told rightly whether a magnet has a net moment or is an antiferromagnet in 124 of 135, missed measured ordered moments by 0.4 μB on average, and gave an order to 9 of 22 that really have none. Its competing phases and elements may have used any of our builds. Put on one zero, their energies agreed within 0.13 meV per atom in nine of ten, but about one magnetic run in fifty ended in another state."}, "notes": ["The moments are spins alone, and a site's is that within a sphere whose radius is about 0.4 of its atom's shortest bond.", "A label such as O1 counts that element's sites, in the structure's order."], "caution": "Some of these results are doubtful; see the notes after them.", "structure": {"cell": {"a": 8.454, "b": 5.179, "c": 8.695, "beta": 94.32}, "sites": [["Cs", "2a", 0, 0, 0], ["Pd", "2c", 0, 0, 0.5], ["S", "4i", 0.3809, 0, 0.6776], ["O", "4i", 0.2646, 0, 0.5457], ["O", "4i", 0.32, 0, 0.8293], ["O", "8j", 0.0122, 0.2654, 0.3288]], "relaxed_in": "r²SCAN", "starting_structure": "a calculated one from the Alexandria database"}, "values": {"magnetic_order": "antiferromagnetic", "kind_of_order_is_decided_in_this_method": true, "net_moment_μB_per_formula_unit": 0.0, "site_moments_μB": {"Pd": [0.63, -0.63], "O1": [0.06, -0.06]}, "list_of_orders": [{"order": "the ground state's order (spins opposed in all of the Pd–Pd pairs at 4.96 Å and all at 8.70 Å)", "energy_meV_per_magnetic_atom": -6.9}, {"order": "spins opposed in all of the Pd–Pd pairs at 4.96 Å and none at 8.70 Å", "energy_meV_per_magnetic_atom": -6.9}, {"order": "spins opposed in half of the Pd–Pd pairs at 4.96 Å and all at 8.70 Å", "energy_meV_per_magnetic_atom": -5.4}, {"order": "spins opposed in half of the Pd–Pd pairs at 4.96 Å and none at 8.70 Å", "energy_meV_per_magnetic_atom": -5.4}, {"order": "parallel spins", "energy_meV_per_magnetic_atom": 0}]}, "ground_state": {"method": "r²SCAN", "program": "dft", "energy_above_hull_meV_per_atom": 0}, "notes_on_the_results": {"notes": ["By their coarse meshes of k-points, the list's energies can be several meV off.", "Spins are opposed in all of the Pd–Pd pairs at 4.96 Å and in none at 5.18 Å.", "This is the lowest state found from seven collinear starts. The list's distances and energies, per Pd, are from rougher runs with fewer k-points, on the structure relaxed from parallel spins. With the full k-points, and relaxed only where that promised a gain, this state lies 6.8 meV per Pd below parallel spins. Relaxing this order promised next to no gain, so its structure is the one to which the parallel start relaxed. The list leaves out further states, from 0.0 up.", "Without a U, the gap in r²SCAN of a compound with moments on an open d shell can be several times too narrow."]}}